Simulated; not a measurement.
{"formula": "Ba2WO5", "space_group": "Pnma", "property": "point defect", "of": {"defect": "O vacancy", "site": ["O", "4a", 0, 0, 0]}, "method": {"name": "HSE06 supercell at one k-point, with the atoms relaxed from where r²SCAN left them after a search in PBEsol, and corrected for its size, with r²SCAN's changes of energy in a larger supercell of 320 atoms", "program": "VASP 6.6.1, with our DFT code for the band gap and the permittivities, and pydefect 0.10.1 for the correction", "known_error": "Seven anion vacancies' levels were 0.5 eV from measured ones on average; those tests had no larger supercell and no relaxation in the hybrid."}, "notes": ["An element's sites are numbered in the order in which the structure lists them.", "The remaining notes are on the crystal's structure and ground state.", "In a wide-gap oxide of Ti, V, Nb, Ta, Mo or W, the gap in r²SCAN is typically 0 to 15% below the measured edge of absorption, by our tests."], "caution": "Some of these results are doubtful; see the notes after them.", "structure": {"cell": {"a": 7.422, "b": 5.736, "c": 11.533}, "sites": [["Ba", "4c", 0.0218, 0.25, 0.2144], ["Ba", "4c", 0.3229, 0.25, 0.9157], ["W", "4c", 0.322, 0.25, 0.5657], ["O", "4a", 0, 0, 0], ["O", "4c", 0.225, 0.25, 0.4092], ["O", "4c", 0.4734, 0.25, 0.6947], ["O", "8d", 0.1768, 0.0104, 0.6143]], "relaxed_in": "r²SCAN", "starting_structure": "a calculated one from the Materials Project"}, "values": {"host_band_gap_eV": 4.31, "stable_charges": [2, 1, 0], "further_charges_may_be_stable": true, "transition_levels": [{"charges": "+2/+1", "above_valence_band_eV": 3.78, "below_conduction_band_eV": 0.53}, {"charges": "+1/0", "above_valence_band_eV": 3.91, "below_conduction_band_eV": 0.4}], "capture_of_a_carrier": {"charge_before": 1, "captures": "hole", "zero_phonon_line_eV": 3.78, "relaxation_energy_eV": 1.31, "mean_phonon_energy_meV": 62, "huang_rhys_factor": 21.0, "classical_barrier_to_nonradiative_capture_eV": 1.17, "emission_peak_if_radiative_eV": 2.47, "emission_width_at_300_K_eV": 0.74}}, "ground_state": {"method": "r²SCAN", "program": "our DFT code", "energy_above_hull_meV_per_atom": 0, "magnetic_order": "none"}, "notes_on_the_results": {"notes": ["Charges from +2 to 0 were calculated, in a supercell of 128 atoms whose images lie 13.7 Å apart. There, at one mean-value k-point, away from Γ, VASP relaxed 16 defect structures with PBEsol, and then, with r²SCAN, the best at each charge that the defect held. A relaxation stops, often at its first step in the second functional, once it is predicted to gain under 4 meV more in the first or 8 meV in the second, and that gain is counted. One that runs out of steps may have up to 50 meV left. The size correction (after Kumagai and Oba) uses a static permittivity of 16 to over 200 by axis. Each of three sites of O had its own search through the charges. The numbers here are for the site O1, on which the defect costs least in r²SCAN, to within 0.1 eV, in mid-gap. Of the four sites that O has, only three were calculated.", "VASP then relaxed the perfect cell and three of the defect's structures in HSE06, on the same lattice. The perfect cell's atoms moved by up to 0.02 Å, which gained 0.11 eV, and the defect's structures were given the same moves beforehand. The valence-band top is the perfect cell's highest level, moved by r²SCAN's step from its k-point to the true top. The gap of 4.31 eV is HSE06's by our DFT code on r²SCAN's structure, plus the 0.06 eV by which relaxing widened it at the cell's k-point. These values leave out spin–orbit coupling, which narrows the ground state's gap by 0.02 eV.", "With r²SCAN, VASP also relaxed the states that are stable or nearly so in a larger supercell, of 320 atoms whose images lie 17.9 Å apart, and corrected them likewise. That changed their energies by −0.02 eV at +2, +0.01 eV at +1 and −0.01 eV at 0. HSE06 wasn't run in that cell, and its energies at those charges are given the same changes.", "As the Fermi level rises through the gap, the defect's charge goes from +2 to +1, then 0. (+2/+1) lies 3.78 eV above the valence-band top and 0.53 eV below the conduction-band bottom. (+1/0) lies 3.91 eV above the valence-band top and 0.40 eV below the conduction-band bottom. No negative state was found to be stable in the gap.", "Counting from the valence-band top, the study from r²SCAN's energies, in HSE06's gap of 4.25 eV on r²SCAN's structure, has (+2/+1) at 3.45 eV; (+1/0) unsettled at 4.09 eV. That study's energy at a charge of +1 isn't plain r²SCAN's, whose self-interaction tends to spread a carrier. The trapped electron's energy is taken from its orbital, as calculated in the same structure without that carrier.", "At a charge of +2, its 2 nearest W (at first 2.09 Å away) move about 0.15 Å outwards. At a charge of +1, with one unpaired electron and 71% of the atoms' spin on one W, its 2 nearest W (at first 2.09 Å away) move about 0.1 Å outwards. At a charge of 0, its 2 nearest W (at first 2.09 Å away) move about 0.05 Å outwards.", "The defect's own relaxation in HSE06 gained 0.03 eV at +2, 0.02 eV at +1 and 0.04 eV at 0. With self-interaction taken out, the study in r²SCAN traps an electron 0.80 eV from the conduction-band bottom, at a charge of +1. Methods can differ by half an eV or more on such a carrier, even on one structure.", "At a charge of +1 the defect can capture a hole from the valence-band top, which frees 3.78 eV. The atoms then move, by 3.2 amu^½ Å in mass-weighted distance, and give 1.31 eV to phonons, so the emission peaks at 2.47 eV. Of that relaxation, 0.34 eV is the correction for the cell's size, mostly for the ions' polarisation beyond it. The motion and its forces are only those within the cell. By the forces that set off that motion, the phonons' mean energy is 62 meV, and so the Huang–Rhys factor is 21. That makes the band 0.67 eV wide at half its height in the cold, and 0.74 eV at 300 K. The two states' parabolas cross 1.2 eV up, which is the classical barrier to capture without light. Any error in HSE06's gap passes into these energies. Stiff modes rule the phonons' mean energy, so the Huang–Rhys factor is a lower bound. In our one test, HSE06 put the emission of C in GaN 0.6 eV too low.", "No run was made at a negative charge, since the search stops where PBEsol shows no level of the defect's own for more electrons, so such a state isn't ruled out.", "The levels on the other sites are only for information, and are from r²SCAN's energies in the first supercell, counted from HSE06's valence-band top. On O3 it costs 0.15 eV more in mid-gap, and has (+2/+1) at 3.63 eV; (+1/0) at 3.84 eV. On O2 it costs 0.57 eV more in mid-gap, and has (+2/+1) at 3.33 eV; (+1/0) unsettled at 3.94 eV.", "The charge +1 is stable by only 0.07 eV, which is within this method's error, so it may not be stable at all. In such a compound of W, HSE06's gap may be too wide as well as too narrow, and the levels' depths err with it."]}, "run_times": {"this_property": ["Our DFT code, r²SCAN single point (32 atoms, 16 k-points): 15 s on 4 vCPUs (AMD EPYC).", "Our DFT code, HSE06 single point with band energies (32 atoms, 18 k-points, bands at 8 k-points): 6.7 min on 16 vCPUs (AMD EPYC).", "Our DFT code, r²SCAN single point with band energies (32 atoms, 54 k-points, bands at 4 k-points): 63 s on 4 vCPUs (Intel Xeon Platinum 8124M).", "Our DFT code, r²SCAN DFPT Γ-point phonons, permittivity and Born charges with their ground state (32 atoms, 16 k-points, further k-points of its own for the field's response): 1.7 min on 16 vCPUs (AMD EPYC).", "Our DFT code, r²SCAN DFPT Γ-point phonons with their ground state (32 atoms, 80 k-points): 5.0 min on 16 vCPUs (AMD EPYC).", "pydefect, finite-size charge corrections, 31 runs: 2 to 13 s each on 4 vCPUs, summing to 1.8 min.", "Its runs, timed or not, include those on the perfect crystal, and the semilocal search for the defect's structures."]}}